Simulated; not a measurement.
{"formula": "V3InSb5", "space_group": "P6/mmm", "property": "electric field gradients and quadrupole couplings", "method": {"name": "r²SCAN+rVV10", "program": "dft", "known_error": "In our tests on 74 crystals, none a known magnet or with a U, 83 quadrupole couplings lay typically 10% from the measured ones, but small ones can be far off, and in four salts with nearly degenerate d orbitals Fe's Mössbauer splittings were mostly 1.6 to 3 times too large."}, "notes": ["The gradients are for atoms at rest. Vzz is the tensor's principal value of largest size. A coupling is the size of eQVzz/h, for the isotope's tabulated quadrupole moment Q (Stone, IAEA, INDC(NDS)-0833, 2021). A site's number counts its element's sites in the structure's order.", "Spin–orbit coupling is left out, which can move the gradients at and beside In and Sb. In our tests it moved some heavy elements' by next to nothing, and Bi's in Bi₂Se₃ by over half.", "The gradients are those of the magnetic state, whose order, uneven filling of the orbitals or slight distortion can give a site a gradient or an asymmetry that the structure's symmetry forbids. Where it makes a site's atoms differ, the largest is given. An NQR line leaves out the hyperfine field of that order, which would split it.", "The remaining notes are on the crystal's structure and ground state.", "A non-collinear magnetic order, of which none was calculated, may be lower.", "r²SCAN+rVV10 can give a metal moments that are too large, or that the real one lacks, and can choose the wrong order."], "caution": "Some of these results are doubtful; see the notes after them.", "structure": {"cell": {"a": 5.415, "c": 8.583}, "sites": [["V", "3f", 0.5, 0, 0], ["In", "1b", 0, 0, 0.5], ["Sb", "1a", 0, 0, 0], ["Sb", "4h", "1/3", "2/3", 0.2686]], "relaxed_in": "r²SCAN+rVV10", "starting_structure": "a calculated one from the Open Quantum Materials Database"}, "values": {"sites": {"V": {"Vzz_1e21_V_per_m2": -6.2, "asymmetry": 0.72, "isotope": "51V", "quadrupole_coupling_size_MHz": 7.79, "highest_NQR_line_MHz": 1.58}, "In": {"Vzz_1e21_V_per_m2": -3.57, "asymmetry": 0.53, "isotope": "115In", "quadrupole_coupling_size_MHz": 66.7, "highest_NQR_line_MHz": 10.9}, "Sb1": {"Vzz_1e21_V_per_m2": 39.0, "asymmetry": 0.01, "Vzz_axis": "along c", "isotope": "121Sb", "quadrupole_coupling_size_MHz": 512, "highest_NQR_line_MHz": 154}, "Sb2": {"Vzz_1e21_V_per_m2": -33.3, "asymmetry": 0.04, "Vzz_axis": "along c", "isotope": "121Sb", "quadrupole_coupling_size_MHz": 437, "highest_NQR_line_MHz": 131}}}, "ground_state": {"method": "r²SCAN+rVV10", "program": "dft", "energy_above_hull_meV_per_atom": 153, "magnetic_order": "ferrimagnetic", "kind_of_order_is_decided_in_this_method": false}, "notes_on_the_results": {"notes": ["By Löwdin's projections, Sb1's p orbital along the axis of Vzz holds 1.02 electrons, and the two across it 1.29 each on average; Sb2's p orbital along the axis of Vzz holds 1.32 electrons, and the two across it 1.02 each on average. These counts move charge from anions to cations, so they compare only between sites with like neighbours, and to about 0.03 electron. In our tests such counts followed large changes of a gradient, but not always those of about 10%.", "At V and In, a coarser mesh of k-points may change the gradient by up to a quarter, or by 0.04 × 10²¹ V/m² where it is small.", "The remaining notes are on the crystal's structure and ground state.", "The magnetic order is undecided, since most of the net moment is that of V spins, alone or in chains or layers, on which the other spins' couplings largely cancel, and no order was obtained that differs only in that these alternate.", "In its magnetic order, a distortion strains the crystal by up to 0.4% and shifts atoms by up to 0.01 Å, which is averaged out in the structure that is given."]}, "run_times": {"this_property": ["r²SCAN+rVV10 single point with electric field gradients, 2 runs (9 atoms, spin-polarised): 59 s (1,008 k-points) and 97 s (2,048 k-points) on 16 vCPUs (AMD EPYC).", "r²SCAN+rVV10 single point (9 atoms, 500 k-points, spin-polarised): 53 s on 16 vCPUs (AMD EPYC).", "Together these used 56 vCPU-minutes."]}}